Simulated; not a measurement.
{"formula": "Pr4O4Se3", "space_group": "Amm2", "property": "orbital make-up of the electronic states", "method": {"name": "r²SCAN, with Löwdin's projections of the states", "program": "our DFT code", "known_error": "In our tests on 61 crystals, our DFT code and VASP agreed within 0.05 eV on a centre and 1 point on a share nine times in ten, but another choice of orbitals often changes a share by 10 to 60% of itself, and typically moves a centre by 0.1 eV, or by 0.3 for an early metal's d and 0.7 for a metal's p."}, "notes": ["Our DFT code projects the states on free atoms' orbitals, made orthogonal by Löwdin's method, and our own script averages over energy, so counts and shares are approximate.", "A shell's centre is the mean energy of the middle 80% of its filled states, over all its element's atoms, and its marks are the means around their 10% and 90% points. Its count includes its share of the bonds, so a formally empty shell has one too.", "What a shell has below the lowest energy that is counted, as in the 2s bands of N, O and F, is left out, so its count can be short.", "Energies are from the valence-band top, and states are counted down to −12 eV. A shell may have gaps between its marks, so its centre is a mean and needn't be a level. Weight in a distant band can pull a mark far out, and the centre too.", "The shares of the highest filled and the lowest empty state are means over any states that are degenerate with them. Those within 0.3 eV can differ, since a flatter band nearby can outweigh that state.", "The rest of the states lies in shells that aren't named, such as most elements' outer s, or in no orbital, as between the atoms. Most metals' empty p shells aren't projected on, so their neighbours' counts and shares take in part of that weight.", "The d shell of Pr is wide enough to take in part of the neighbours' states, so its weight in the filled states can be too high.", "These states are calculated without spin–orbit coupling, which would split Se 4p.", "The remaining notes are on the crystal's structure and ground state.", "Pr is calculated as trivalent, with its 4f electrons held in the core, so their moment and levels are left out. Its PAW file is pslibrary's, regenerated with an added f projector that was set by agreement with VASP.", "Pr's filled 4f level can really lie above the anions' bands, and narrow the gap greatly.", "The gap in r²SCAN is typically 20 to 30% too narrow, by our tests."], "values": {"filled_shells": {"Pr 5d": {"electrons_per_atom": 1.4, "centre_eV": -3.15, "lower_mark_eV": -4.4, "upper_mark_eV": -1.5}, "O 2p": {"electrons_per_atom": 4.8, "centre_eV": -2.91, "lower_mark_eV": -3.8, "upper_mark_eV": -1.8}, "Se 4p": {"electrons_per_atom": 4.5, "centre_eV": -2.09, "lower_mark_eV": -4.2, "upper_mark_eV": -0.6}}, "shares_within_0.3_eV_of_the_valence_band_top_percent": {"Se 4p": 85, "Pr 5d": 7, "O 2p": 4, "the rest": 5}, "shares_within_0.3_eV_of_the_conduction_band_bottom_percent": {"Se 4p": 75, "Pr 5d": 10, "O 2p": 1, "the rest": 13}, "shares_of_the_highest_filled_state_percent": {"Se 4p": 89, "Pr 5d": 7, "O 2p": 3, "the rest": 1}, "shares_of_the_lowest_empty_state_percent": {"Se 4p": 71, "Pr 5d": 11, "O 2p": 1, "the rest": 17}}, "structure": {"cell": {"a": 8.551, "b": 4.058, "c": 13.087}, "sites": [["Pr", "2a", 0, 0, 0], ["Pr", "2b", 0.5, 0, 0.0171], ["Pr", "4c", 0.2366, 0, 0.6838], ["O", "2a", 0, 0, 0.5878], ["O", "2b", 0.5, 0, 0.6154], ["O", "4c", 0.2438, 0, 0.0878], ["Se", "2a", 0, 0, 0.3116], ["Se", "4c", 0.3549, 0, 0.3556]], "relaxed_in": "r²SCAN", "starting_structure": "a measured one from the Crystallography Open Database"}, "ground_state": {"method": "r²SCAN", "program": "our DFT code", "energy_above_hull_meV_per_atom": 0, "magnetic_order_without_4f_moments": "none"}, "run_times": {"this_property": ["Our DFT code, r²SCAN single point with density of states (11 atoms, 147 k-points, 1,372-point k-mesh for the density of states): 43 s on 16 vCPUs (AMD EPYC)."]}}